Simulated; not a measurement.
{"formula": "Sb2O3", "space_group": "Pccn", "property": "effective masses", "method": {"name": "r²SCAN without spin–orbit coupling or phonons, as the bare bands' conductivity masses, averaged over each edge's carriers at 300 K", "program": "The DFT code and BoltzTraP2 26.3.1", "known_error": "In our tests against HSE06 with spin–orbit coupling, r²SCAN's mean masses were 8% off for the electrons of 12 semiconductors and 13% off for the holes of nine, which were mostly too light."}, "notes": ["A carrier's mass is the harmonic mean over directions.", "The distance to the next band is the least at one k-point, among the states within 0.1 eV of the edge.", "The remaining notes are on the crystal's structure and ground state.", "The gap in r²SCAN is typically 20 to 30% too narrow, by our tests."], "caution": "The crystal's structure or ground state is in some doubt; see the notes after the results.", "structure": {"cell": {"a": 5.029, "b": 12.519, "c": 5.438}, "sites": [["Sb", "8e", 0.0465, 0.1274, 0.1786], ["O", "4c", 0.25, 0.25, 0.5247], ["O", "8e", 0.152, 0.0592, 0.8567]], "relaxed_in": "r²SCAN", "starting_structure": "a measured one from the Crystallography Open Database"}, "values": {"electron_mass_mₑ": 0.58, "electron_masses_by_direction_mₑ": {"along a": 0.54, "along b": 0.55, "along c": 0.65}, "electron_density_of_states_mass_mₑ": 0.86, "effective_density_of_conduction_states_at_300_K_per_cm3": 2e+19, "conduction_bottom_at": "Γ", "distance_to_the_next_conduction_band_eV": 0.0, "hole_mass_mₑ": 1.3, "hole_masses_by_direction_mₑ": {"along b": 0.94, "along a": 1.4, "along c": 1.6}, "hole_density_of_states_mass_mₑ": 1.2, "effective_density_of_valence_states_at_300_K_per_cm3": 3.2e+19, "valence_top_at": "Γ", "distance_to_the_next_valence_band_eV": 0.11}, "ground_state": {"method": "r²SCAN", "program": "dft", "energy_above_hull_meV_per_atom": 0, "magnetic_order": "none"}, "notes_on_the_results": {"notes": ["Two bands meet at the conduction bottom.", "The remaining notes are on the crystal's structure and ground state.", "The crystal's relaxation moved far from the starting structure."]}, "run_times": {"this_property": ["r²SCAN single point with band energies, 6 runs (20 atoms, 36 k-points): from 9 s (bands at 40 k-points) to 19 s (bands at 124 k-points) on 16 vCPUs (AMD EPYC), summing to 88 s.", "BoltzTraP2, band interpolation and Boltzmann transport (20 atoms, 5 bands, 347 irreducible k-points): 16 s on 4 vCPUs (AMD EPYC).", "Together these used 25 vCPU-minutes."]}}